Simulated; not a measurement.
{"formula": "Li3PaPu3S8", "space_group": "R-3m", "property": "band gap", "method": {"name": "HSE06, without phonons or spin–orbit coupling", "program": "dft", "known_error": "We have no test on such magnets, and in our tests on four magnetic dioxides of actinides HSE06 missed the measured gap by 0.3 eV on average."}, "notes": ["HSE06 with spin–orbit coupling isn't set up here for magnets.", "Spin–orbit coupling, which is left out, splits a partly filled f shell, and may change this gap markedly.", "The remaining notes are on the crystal's structure and ground state.", "Few compounds of Pa have been made, so a missing competing phase is likelier than usual.", "A partly filled 5f shell has several states in r²SCAN, and a calculation can end in one that is up to 0.1 eV per atom above the lowest, with another gap and another ranking of the magnetic orders.", "The ground state's moments on protactinium and plutonium are the spins alone, without the orbital moments that spin–orbit coupling brings. The real moments on protactinium and plutonium, and their order, may be quite different, or they may vanish.", "r²SCAN puts the filled 5f levels of protactinium and plutonium too high and the empty ones too low, so the real gap may be much wider than r²SCAN's.", "The ground state's two gaps alone don't show whether spin–orbit coupling has inverted the bands.", "r²SCAN can choose the wrong magnetic order, or give one to a crystal that really has none."], "caution": "Some of these results are doubtful; see the notes after them.", "structure": {"cell": {"a": 8.108, "c": 18.306}, "sites": [["Li", "9d", 0.5, 0, 0.5], ["Pa", "3a", 0, 0, 0], ["Pu", "9e", 0.5, 0, 0], ["S", "6c", 0, 0, 0.2506], ["S", "18h", 0.1597, 0.8403, 0.0819]], "relaxed_in": "r²SCAN", "starting_structure": "a calculated one from the Alexandria database"}, "values": {"band_gap_eV": 1.18, "gap_type": "direct", "valence_top_at": "Γ", "conduction_bottom_at": "Γ", "least_direct_gap_eV": 1.18, "band_gap_with_spin_orbit_eV": null}, "ground_state": {"method": "r²SCAN", "program": "dft", "energy_above_hull_meV_per_atom": 33, "band_gap_eV": 0.13, "band_gap_with_spin_orbit_eV": 0.06, "magnetic_order": "ferromagnetic", "kind_of_order_is_decided_in_this_method": false}, "notes_on_the_results": {"notes": ["Both edges belong to the majority spin.", "HSE06's state is the lower of two that were found with the d or f orbitals filled differently, by 35 meV per atom.", "The remaining notes are on the crystal's structure and ground state.", "The magnetic order is undecided, since the lowest states are too close to rank with confidence."]}, "run_times": {"this_property": ["HSE06 single point with band energies, 2 runs (15 atoms, 3×3×3 k-mesh, bands at 5 k-points, spin-polarised): 4.9 to 7.2 min each on 16 vCPUs (Intel Xeon).", "PBEsol+U single point, 6 runs (15 atoms, 9 k-points, spin-polarised): 27 s to 3.9 min each on 4 vCPUs (Intel Xeon), summing to 14 min.", "PBEsol+U search for the lowest filling of the orbitals (15 atoms, 9 k-points, spin-polarised, light settings): 2.5 min on 4 vCPUs (Intel Xeon).", "Together these used 4.3 vCPU-hours."]}}